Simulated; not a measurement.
{"formula": "SrHfSi3O9", "space_group": "P-6c2", "property": "point defect", "of": {"defect": "N on O's site", "site": ["O", "6k", 0.419, 0.2912, 0.25]}, "method": {"name": "r²SCAN supercell at one k-point, searched from several starting structures in PBEsol, relaxed in VASP, given its energies by single points in our DFT code, corrected for its size, and set against HSE06's band edges", "program": "VASP 6.6.1 for the supercells' structures, with our DFT code for their energies, our DFT code for the band edges and the permittivity, and pydefect 0.10.1 for the correction", "known_error": "Twenty-four acceptors' levels were 0.26 eV from measured ones on average, and mostly too deep; formation energies were 0.5 eV off for Schottky and Frenkel pairs, nearly all in halides, and a like calculation of neutral oxygen vacancies was 0.8 eV off. All those tests but the oxygen vacancies' had VASP's energies for the supercells, and not our DFT code's. The cells weren't relaxed again in our DFT code, which would usually change the energies only slightly. A capture's relaxation and emission peak are more sensitive to that."}, "notes": ["The remaining notes are on the crystal's structure and ground state.", "The gap in r²SCAN is typically 20 to 30% too narrow, by our tests."], "caution": "Some of these results are doubtful; see the notes after them.", "structure": {"cell": {"a": 6.622, "c": 10.036}, "sites": [["Sr", "2a", 0, 0, 0], ["Hf", "2c", "1/3", "2/3", 0], ["Si", "6k", 0.4333, 0.052, 0.25], ["O", "6k", 0.419, 0.2912, 0.25], ["O", "12l", 0.0877, 0.394, 0.1157]], "relaxed_in": "r²SCAN", "starting_structure": "a guess, made by putting other elements into another crystal's structure, and relaxing or resizing it with learned potentials"}, "values": {"host_band_gap_eV": 6.54, "stable_charges": [0, -1], "further_charges_may_be_stable": true, "transition_levels": [{"charges": "0/-1", "above_valence_band_eV": 2.69, "below_conduction_band_eV": 3.86}], "formation_energy_with_fermi_level_at_valence_band_top_eV": {"0": 2.6, "-1": 5.29}, "formation_energy_with_fermi_level_in_mid_gap_eV": 2.02, "growth_for_these_energies": {"favours_the_defect": "most", "chemical_potentials_from_elements_at_0_K_eV": {"N": -1.03, "O": -3.68}, "in_equilibrium_with": ["N₂ gas at 1000 K and 1 bar", "solid SiO₂ from the Materials Project", "solid Si₂ON₂ from the Materials Project"]}, "unpaired_electrons": {"0": 1, "-1": 0}, "capture_of_a_carrier": {"charge_before": 0, "captures": "electron", "zero_phonon_line_eV": 3.86, "relaxation_energy_eV": 1.49, "mean_phonon_energy_meV": 85, "huang_rhys_factor": null, "classical_barrier_to_nonradiative_capture_eV": null, "emission_peak_if_radiative_eV": 2.37, "emission_width_at_300_K_eV": 0.87}}, "ground_state": {"method": "r²SCAN", "program": "our DFT code", "energy_above_hull_meV_per_atom": 2, "magnetic_order": "none"}, "notes_on_the_results": {"notes": ["Charges from +1 to −1 were calculated, in a supercell of 84 atoms whose images lie 10.0 Å apart. There, at one mean-value k-point, away from Γ, VASP relaxed ten defect structures with PBEsol, and then, with r²SCAN, the best at each charge that the defect held. A relaxation stops, often at its first step in the second functional, once it is predicted to gain under 4 meV more in the first or 8 meV in the second, and that gain is counted. One that runs out of steps may have up to 50 meV left. The size correction (after Kumagai and Oba) uses a static permittivity of 8.3. Of two sites it is on the one that is lowest at a charge of −1, by 0.40 eV in PBEsol. Its other charges were started only there, and on another site its levels may differ.", "Aligned by the mean electrostatic potential, HSE06's valence-band top lies 0.81 eV below r²SCAN's, and its conduction-band bottom 0.33 eV above r²SCAN's, whose gap is 5.40 eV with the supercell's settings. These values leave out spin–orbit coupling, which hardly changes the ground state's gap. Unless it is said below, a deep level stays put while those edges move, so its depth changes by that edge's shift.", "The formation energies and levels are from single points in our DFT code with r²SCAN, at the same k-point, on the structures that VASP relaxed: the perfect cell's and the defect's at charges of +1, 0 and −1. The elements' energies are our DFT code's too, as the chemical potentials are. The structures, the spins, the orbitals that decide which states count and the relaxation that follows a capture are VASP's. So are r²SCAN's own gap and band edges above, and the energy by which the perfect crystal traps a carrier, which therefore compares only roughly with the energies here.", "At a charge of −1, it has 2 Si at 1.66 Å, where O had 2 Si at 1.63 Å. At a charge of 0, with one unpaired electron and 74% of the atoms' spin on one N, it has 2 Si at 1.72 Å, where O had 2 Si at 1.63 Å. At a charge of +1, it has 2 Si at 1.73 Å, where O had 2 Si at 1.63 Å.", "These energies put the crystal 2 meV per atom above its competing phases of other formulas, which is within the functional's error, so it is taken as level with them, which narrows the chemical potentials' range or fixes them.", "At a charge of 0 the defect can capture an electron from the conduction-band bottom, which frees 3.86 eV. The atoms then move, by 4.1 amu^½ Å in mass-weighted distance, and give 1.49 eV to phonons, so the emission peaks at 2.37 eV. Of that relaxation, 0.48 eV is the correction for the cell's size, mostly for the ions' polarisation beyond it. The motion and its forces are only those within the cell. By the forces that set off that motion, the phonons' mean energy is 85 meV. That makes the band 0.84 eV wide at half its height in the cold, and 0.87 eV at 300 K. The classical barrier to capture and the Huang–Rhys factor are too sensitive to the small forces that were left on the initial structure to be given. Any error in HSE06's gap passes into these energies. Stiff modes rule the phonons' mean energy, and far softer ones the atoms' motion, so a Huang–Rhys factor made from that energy couldn't be trusted. The electron is taken from its band's edge, though by this method it first traps itself in this crystal, by 0.17 eV, which would lower the zero-phonon line by as much. In our tests in GaN, this method's emission peaks were 0.15 to 0.9 eV too low.", "At a charge of +1, but for the move of the valence-band top to HSE06's, holes are bound hardly more deeply than in the perfect crystal, if at all, and may lie on the host. So that charge isn't counted. Whether a charge more positive than 0 is stable isn't known, since that turns on an energy that this method can't give.", "These numbers aren't settled, and are only for information. With the Fermi level at the valence-band top, the formation energy came out at 2.27 eV at a charge of +1. Counted from the valence-band top, the runs put the level (+1/0) at 0.34 eV.", "N₂ and O₂ are taken as no richer than at 1000 K and 1 bar, and all else is at 0 K. With the Fermi level less than 1.25 eV below the conduction-band bottom its energy is below zero, so it would form until it had pushed the Fermi level back.", "Only the nearest neighbours are listed, so longer bonds may be left out. HSE06 often makes so wide a gap too narrow, by a few tenths of an eV or, in the widest, by over 2 eV, so levels may lie further from one edge or both than is given, and one just inside the true gap may be missed. The edges' error also passes into the formation energies of charged states, and of those with a shallow or localised carrier."]}, "run_times": {"this_property": ["Our DFT code, r²SCAN single point (28 atoms, 48 k-points): 16 s on 4 vCPUs (Intel Xeon).", "Our DFT code, HSE06 single point with band energies (28 atoms, 18 k-points, bands at 1 k-point): 89 s on 16 vCPUs (Intel Xeon).", "Our DFT code, r²SCAN single point with band energies (28 atoms, 75 k-points, bands at 4 k-points): 23 s on 4 vCPUs (Intel Xeon).", "Our DFT code, r²SCAN DFPT Γ-point phonons, permittivity and Born charges with their ground state (28 atoms, 48 k-points, further k-points of its own for the field's response): 80 s on 16 vCPUs (AMD EPYC).", "pydefect, finite-size charge corrections, 11 runs: 2 to 3 s each on 4 vCPUs (AMD EPYC), summing to 32 s.", "Our DFT code, r²SCAN single point, 4 runs (84 atoms, 1 k-point): from 26 s to 65 s (spin-polarised) on 4 vCPUs (Intel Xeon), summing to 2.7 min.", "Its runs, timed or not, include those on the perfect crystal, and any on an element, but not those behind its hull of competing phases."]}}